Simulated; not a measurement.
{"formula": "Ca5Zn4Ga", "space_group": "P4/mmm", "property": "orbital make-up of the electronic states", "method": {"name": "r²SCAN, with Löwdin's projections of the states", "program": "our DFT code", "known_error": "In our tests on 61 crystals, our DFT code and VASP agreed within 0.05 eV on a centre and 1 point on a share nine times in ten, but another choice of orbitals often changes a share by 10 to 60% of itself, and typically moves a centre by 0.1 eV, or by 0.3 for an early metal's d and 0.7 for a metal's p."}, "notes": ["Our DFT code projects the states on free atoms' orbitals, made orthogonal by Löwdin's method, and our own script averages over energy, so counts and shares are approximate.", "A shell's centre is the mean energy of the middle 80% of its filled states, over all its element's atoms, and its marks are the means around their 10% and 90% points. Its count includes its share of the bonds, so a formally empty shell has one too.", "In our tests against measurement (in arXiv:1505.05245 and arXiv:2007.11150), r²SCAN put the d states of Zn and Cd 1.6 to 3.2 eV too high.", "Energies are from the Fermi level, and states are counted down to −17 eV. A shell may have gaps between its marks, so its centre is a mean and needn't be a level. Weight in a distant band can pull a mark far out, and the centre too.", "Densities of states are of both spins, and are converged to about 5%, except beside narrow peaks and in dips. Those at the Fermi level are averaged over about 0.1 eV, so beside a steep edge they take in its tail.", "The empty d shell of Ca is projected on for the shares, and not for the counts.", "The d shell of Ca is wide enough to take in part of the neighbours' states, so its weight at the Fermi level can be too high."], "caution": "Some of these results are doubtful; see the notes after them.", "values": {"filled_shells": {"Zn 3d": {"electrons_per_atom": 10.0, "centre_eV": -7.15, "lower_mark_eV": -7.2, "upper_mark_eV": -7.1}, "Ga 4s": {"electrons_per_atom": 1.7, "centre_eV": -5.83, "lower_mark_eV": -7.2, "upper_mark_eV": -2.9}, "Ga 4p": {"electrons_per_atom": 3.0, "centre_eV": -1.4, "lower_mark_eV": -3.9, "upper_mark_eV": -0.4}}, "states_at_the_fermi_level_per_eV_per_atom": 0.57, "mean_states_per_eV_per_atom_in_ranges_from_the_fermi_level": {"−1.5 to 0 eV": 0.58, "−0.3 to 0 eV": 0.64, "0 to 0.3 eV": 0.54, "0 to 1.5 eV": 0.47}, "shares_at_the_fermi_level_percent": {"Ca 3d": 47, "Ga 4p": 10, "Ga 4s": 1, "the rest": 42}, "states_at_the_fermi_level_per_eV_per_atom_of_its_element": {"Ca 3d": 0.54, "Zn 3d": 0.005, "Ga 4s": 0.037, "Ga 4p": 0.56}}, "structure": {"cell": {"a": 3.655, "c": 18.264}, "sites": [["Ca", "1a", 0, 0, 0], ["Ca", "2g", 0, 0, 0.2004], ["Ca", "2g", 0, 0, 0.4011], ["Zn", "2h", 0.5, 0.5, 0.099], ["Zn", "2h", 0.5, 0.5, 0.3009], ["Ga", "1d", 0.5, 0.5, 0.5]], "relaxed_in": "r²SCAN", "starting_structure": "a calculated one, made by putting other elements into a structure from the Materials Project or the Crystallography Open Database and relaxing it with the learned potential PET-OMat"}, "ground_state": {"method": "r²SCAN", "program": "our DFT code", "energy_above_hull_meV_per_atom": 41, "magnetic_order": "none"}, "notes_on_the_results": {"notes": ["Within 1.5 eV of the Fermi level the density of states, per eV and atom and averaged over about 0.1 eV, is highest (0.81) at −0.60 eV. Within 1.5 eV of the Fermi level it is lowest (0.32) at −1.40 eV.", "The rest of the states lies in shells that aren't named, such as most elements' outer s, or in no orbital, as between the atoms. At the Fermi level it is so large that the named shells are a poor description. Most metals' empty p shells aren't projected on, so their neighbours' counts and shares take in part of that weight."]}, "run_times": {"this_property": ["Our DFT code, r²SCAN single point with density of states, 2 runs (10 atoms, 300 k-points, 1,296-point k-mesh for the density of states): 18 to 20 s each on 16 vCPUs (AMD EPYC).", "Of these, the runs added for the analysis of the shells (methods run: r²SCAN) used 5.3 vCPU-minutes.", "Of these, the runs added for the analysis of the Fermi level (methods run: r²SCAN) used 4.8 vCPU-minutes.", "A calculation may also rest on runs that weren't added for it."]}}